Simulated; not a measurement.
{"formula": "Y3Si2", "space_group": "P4/mbm", "property": "Bader charges", "method": {"name": "r²SCAN, with Bader's analysis of the density", "program": "our DFT code", "known_error": "In our tests on over 100 crystals, our DFT code's and VASP's mean charges of an element differed by 0.01 e in the median, and by about 0.3 e at most, in perchlorates, where our DFT code's match a calculation with all the electrons."}, "notes": ["Sites are numbered by element in the order of the structure's list, and are given only where an element's atoms differ by 0.05 e or more.", "A Bader charge is not an oxidation state: in a salt it's usually smaller, and in an alloy it also counts how the atoms share the space.", "Our own script averages the atoms' charges, and gives any maximum of the density on a bond between two like atoms of a non-metal or metalloid to those atoms.", "Electrons between the atoms, as in an electride, count as an atom's unless the density has a maximum there."], "caution": "The crystal's structure or ground state is in some doubt; see the notes after the results.", "structure": {"cell": {"a": 7.503, "c": 4.238}, "sites": [["Y", "2a", 0, 0, 0], ["Y", "4h", 0.1752, 0.6752, 0.5], ["Si", "4g", 0.3836, 0.8836, 0]], "relaxed_in": "r²SCAN", "starting_structure": "a calculated one from the Alexandria database"}, "values": {"mean_charges_e": {"Y": 1.27, "Si": -1.91}, "charges_of_unlike_sites_e": {"Y1": 0.95, "Y2": 1.43}, "mean_basin_volumes_Å3": {"Y": 19.6, "Si": 30.3}}, "ground_state": {"method": "r²SCAN", "program": "our DFT code", "energy_above_hull_meV_per_atom": 29, "magnetic_order": "ferromagnetic"}, "notes_on_the_results": {"notes": ["The remaining notes are on the crystal's structure and ground state.", "DFT often gives a metal weak moments that the real one lacks, so this one's may not be real."]}, "run_times": {"this_property": ["Our DFT code, r²SCAN single point with Bader charges (10 atoms, 384 k-points, spin-polarised): 18 s on 16 vCPUs (AMD EPYC)."]}}